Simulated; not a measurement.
{"material": "amorphous Y₀.₈Sr₀.₂O₁.₄ on Si", "family": "amorphous insulators on silicon, germanium and other cubic channels", "design": {"channel": "Si", "host": "Y", "guest": "Sr", "share": 0.2, "nitrogen": 0}, "what": "one cell of amorphous Y₀.₈Sr₀.₂O₁.₄", "formula": "Sr8Y32O56", "method": "Quenched from the melt with the learned potential PET-MAD, which also gave the vibrations, and relaxed with its cell in r²SCAN (our DFT code). The gap with vibrations is from one snapshot, so its difference from the gap at rest is noisy. A gap is at Γ. It passes over one filled level for every 20 anions, and up to as many empty ones that are spread over fewer than ten atoms. The optical permittivity is from r²SCAN in VASP.", "check_against_measurements": {"summary": "This method failed its check, against internal photoemission from one group on 12 channels and photoemission from seven groups on silicon. Between channels, a change in the insulator's conduction edge over the channel's valence edge was 0.68 eV off (root mean square), where 0.5 was allowed and predicting no change gives 0.70. A change of insulator was 0.69 eV off for electrons, against 0.64, and 0.87 for holes, against 0.92. Without silica, both were about twice as far off as predicting no change. Against internal photoemission, the conduction edges of insulators other than silica lay 0.5 eV too low on silicon, on average, and 0.5 eV too high on germanium. Barriers for holes were 0.7 eV too high on average, and Al₂O₃'s and HfO₂'s on silicon 0.9 to 2.3 eV too high. Nine of the alloy channels weren't compared, SiGe among them. The channel's gap, which the barrier for electrons subtracts, is unchecked, as are the density, the permittivity and the bonds.", "properties": {}}, "caveats": ["By our own rule, a cell is partly crystallised if its cations' strongest Bragg peak is over half a perfect crystal's. Glassy ones have 0.15 to 0.4 of it, and some lie between.", "The hybrid's gaps of these glasses can miss those of real films by about 2 eV either way. Silica's is 9.9 eV against a measured 8.9 (Afanas'ev and Stesmans, 2000)."], "quench_ps": 13.8, "partly_crystallised": false, "density_g_cm3": 4.65, "optical_permittivity_zz": 3.62, "gap_ev": {"r2scan": 3.752, "hse06": 4.709, "dielectric_dependent_pbe0": 5.669, "dielectric_dependent_pbe0_with_vibrations": 5.413}, "cations": {"Sr": {"anions_around": 6.0, "median_bond_angstrom": 2.547}, "Y": {"anions_around": 5.719, "median_bond_angstrom": 2.273}}, "largest_force_left_ev_angstrom": 0.016, "structure_from_learned_potential": {"lattice_angstrom": [[11.69, 0.0, 0.0], [0.0, 11.69, 0.0], [0.0, 0.0, 11.69]], "sites_fractional": [["O", 0.8338, 0.3937, 0.7712], ["Y", 0.4941, 0.2696, 0.4457], ["Y", 0.5124, 0.5601, 0.5623], ["O", 0.4086, 0.753, 0.9073], ["Y", 0.0873, 0.1443, 0.9713], ["Y", 0.4259, 0.8591, 0.5479], ["O", 0.6372, 0.409, 0.4448], ["O", 0.4042, 0.4231, 0.4915], ["O", 0.18, 0.8055, 0.2119], ["O", 0.7817, 0.2105, 0.0061], ["Y", 0.5546, 0.0943, 0.6723], ["O", 0.6764, 0.6905, 0.1601], ["Y", 0.2024, 0.6549, 0.555], ["O", 0.9356, 0.8218, 0.9178], ["Y", 0.7972, 0.7158, 0.0145], ["Sr", 0.3106, 0.8967, 0.0137], ["Y", 0.9224, 0.5836, 0.5321], ["O", 0.653, 0.197, 0.5545], ["Y", 0.5394, 0.8409, 0.8269], ["O", 0.4049, 0.9593, 0.7198], ["Y", 0.6993, 0.783, 0.572], ["Sr", 0.3662, 0.1325, 0.8786], ["O", 0.0263, 0.3203, 0.9339], ["O", 0.3329, 0.3264, 0.8314], ["O", 0.044, 0.7209, 0.4614], ["Y", 0.0269, 0.4006, 0.7557], ["O", 0.1632, 0.7336, 0.9707], ["O", 0.6359, 0.703, 0.4195], ["Y", 0.2017, 0.9322, 0.7114], ["O", 0.3774, 0.6836, 0.4684], ["Sr", 0.5781, 0.5079, 0.1197], ["O", 0.4135, 0.1991, 0.5999], ["O", 0.4451, 0.8038, 0.1529], ["O", 0.3863, 0.5048, 0.9688], ["O", 0.1976, 0.4864, 0.165], ["O", 0.1916, 0.0208, 0.879], ["O", 0.8738, 0.7925, 0.638], ["O", 0.3095, 0.2786, 0.3351], ["Y", 0.2377, 0.9383, 0.3273], ["Y", 0.7864, 0.73, 0.3003], ["Y", 0.7935, 0.4014, 0.345], ["Sr", 0.6848, 0.0522, 0.4105], ["O", 0.874, 0.5734, 0.3445], ["O", 0.6654, 0.4712, 0.9395], ["O", 0.6893, 0.0303, 0.1485], ["Y", 0.4864, 0.7202, 0.3111], ["O", 0.8083, 0.2104, 0.3129], ["Y", 0.6599, 0.084, 0.947], ["Y", 0.2187, 0.4036, 0.992], ["O", 0.6969, 0.9856, 0.7953], ["O", 0.2328, 0.885, 0.5242], ["O", 0.0687, 0.0162, 0.3748], ["O", 0.5159, 0.2823, 0.0708], ["O", 0.499, 0.9889, 0.9796], ["O", 0.429, 0.5574, 0.2502], ["Y", 0.2959, 0.4624, 0.3368], ["Sr", 0.3131, 0.6521, 0.1011], ["O", 0.579, 0.449, 0.7105], ["O", 0.894, 0.3877, 0.5117], ["O", 0.5337, 0.1599, 0.2886], ["Sr", 0.9021, 0.0345, 0.2442], ["O", 0.1896, 0.7481, 0.728], ["O", 0.699, 0.7429, 0.8579], ["O", 0.7455, 0.5842, 0.6034], ["Y", 0.0414, 0.6708, 0.8386], ["O", 0.6003, 0.944, 0.5622], ["Sr", 0.0716, 0.2819, 0.4567], ["Y", 0.0525, 0.8449, 0.0725], ["O", 0.2399, 0.221, 0.0391], ["Y", 0.7247, 0.5652, 0.7903], ["O", 0.0202, 0.9767, 0.6756], ["O", 0.1336, 0.303, 0.6419], ["O", 0.1452, 0.5055, 0.4365], ["Y", 0.5102, 0.9702, 0.1847], ["O", 0.4439, 0.9071, 0.3657], ["Y", 0.7289, 0.3597, 0.612], ["O", 0.0339, 0.57, 0.674], ["Y", 0.3703, 0.2108, 0.1785], ["O", 0.563, 0.1953, 0.8319], ["O", 0.3344, 0.5485, 0.6638], ["O", 0.5353, 0.7333, 0.661], ["O", 0.1494, 0.5158, 0.8616], ["Y", 0.8362, 0.3841, 0.9755], ["Y", 0.9972, 0.8938, 0.5024], ["Y", 0.5126, 0.3733, 0.8834], ["Y", 0.6803, 0.2241, 0.1692], ["O", 0.3299, 0.0315, 0.1843], ["Sr", 0.0633, 0.6243, 0.2701], ["O", 0.9154, 0.764, 0.1629], ["O", 0.8241, 0.8898, 0.4068], ["O", 0.7574, 0.4018, 0.1594], ["Y", 0.8718, 0.9127, 0.772], ["Y", 0.3108, 0.6221, 0.8287], ["O", 0.0235, 0.0256, 0.0878], ["Y", 0.3119, 0.3535, 0.6505], ["O", 0.885, 0.5789, 0.9224]]}, "structure_after_r2scan": {"lattice_angstrom": [[11.375, 0.09, 0.298], [0.09, 11.782, 0.004], [0.298, 0.004, 11.845]], "sites_fractional": [["O", 0.8378, 0.3934, 0.7664], ["Y", 0.5058, 0.2728, 0.4461], ["Y", 0.5177, 0.5618, 0.5552], ["O", 0.4085, 0.7595, 0.9114], ["Y", 0.074, 0.149, 0.9799], ["Y", 0.4315, 0.8586, 0.5466], ["O", 0.6469, 0.409, 0.447], ["O", 0.4046, 0.4244, 0.4838], ["O", 0.1675, 0.8161, 0.2097], ["O", 0.793, 0.2049, 0.9973], ["Y", 0.5577, 0.0954, 0.6699], ["O", 0.664, 0.6845, 0.1708], ["Y", 0.2056, 0.6613, 0.559], ["O", 0.9287, 0.8209, 0.9217], ["Y", 0.7872, 0.7116, 0.0146], ["Sr", 0.3033, 0.9042, 0.0209], ["Y", 0.9455, 0.5613, 0.5196], ["O", 0.6603, 0.1938, 0.5475], ["Y", 0.5393, 0.8468, 0.821], ["O", 0.4029, 0.9642, 0.7196], ["Y", 0.7078, 0.7766, 0.5681], ["Sr", 0.3581, 0.138, 0.8767], ["O", 0.0281, 0.3287, 0.936], ["O", 0.3295, 0.331, 0.8314], ["O", 0.046, 0.725, 0.463], ["Y", 0.034, 0.4063, 0.7593], ["O", 0.1624, 0.7325, 0.9708], ["O", 0.6316, 0.6937, 0.4249], ["Y", 0.1994, 0.9366, 0.7164], ["O", 0.3811, 0.6899, 0.4682], ["Sr", 0.5743, 0.4946, 0.12], ["O", 0.4167, 0.2033, 0.5976], ["O", 0.4292, 0.8091, 0.1617], ["O", 0.3872, 0.5074, 0.9651], ["O", 0.1965, 0.4868, 0.1656], ["O", 0.1813, 0.0256, 0.8829], ["O", 0.8716, 0.8027, 0.6453], ["O", 0.2821, 0.2763, 0.3361], ["Y", 0.2353, 0.934, 0.3301], ["Y", 0.7853, 0.7187, 0.3018], ["Y", 0.8055, 0.3919, 0.3389], ["Sr", 0.6694, 0.0371, 0.404], ["O", 0.8804, 0.5661, 0.3403], ["O", 0.6632, 0.4755, 0.9361], ["O", 0.6907, 0.0265, 0.1481], ["Y", 0.4911, 0.717, 0.3053], ["O", 0.8077, 0.2028, 0.3069], ["Y", 0.6485, 0.0989, 0.9452], ["Y", 0.2143, 0.4066, 0.9911], ["O", 0.6867, 0.9925, 0.7988], ["O", 0.2331, 0.888, 0.5281], ["O", 0.0703, 0.0241, 0.3899], ["O", 0.5207, 0.2703, 0.0623], ["O", 0.4911, 0.9963, 0.9838], ["O", 0.4228, 0.5593, 0.2492], ["Y", 0.2879, 0.4591, 0.3374], ["Sr", 0.3155, 0.6537, 0.0971], ["O", 0.5818, 0.4509, 0.7066], ["O", 0.9032, 0.3731, 0.4987], ["O", 0.5294, 0.17, 0.2868], ["Sr", 0.9089, 0.0271, 0.2596], ["O", 0.193, 0.7526, 0.7301], ["O", 0.7009, 0.7462, 0.856], ["O", 0.7599, 0.5818, 0.5991], ["Y", 0.0414, 0.6733, 0.8387], ["O", 0.6066, 0.9404, 0.5691], ["Sr", 0.0879, 0.2399, 0.4611], ["Y", 0.0435, 0.8451, 0.0678], ["O", 0.2336, 0.2224, 0.0413], ["Y", 0.7317, 0.5671, 0.7844], ["O", 0.0155, 0.9796, 0.6821], ["O", 0.1383, 0.3065, 0.6404], ["O", 0.1419, 0.5201, 0.4407], ["Y", 0.5086, 0.9693, 0.1825], ["O", 0.4692, 0.9105, 0.3667], ["Y", 0.7362, 0.3562, 0.6089], ["O", 0.0338, 0.574, 0.6757], ["Y", 0.3616, 0.2113, 0.181], ["O", 0.5619, 0.2017, 0.8221], ["O", 0.3373, 0.5517, 0.6615], ["O", 0.5345, 0.7323, 0.6626], ["O", 0.1535, 0.5212, 0.8599], ["Y", 0.8342, 0.3838, 0.9715], ["Y", 0.9943, 0.8917, 0.5141], ["Y", 0.5126, 0.3775, 0.8763], ["Y", 0.6876, 0.2156, 0.168], ["O", 0.3249, 0.0353, 0.1961], ["Sr", 0.069, 0.6346, 0.2675], ["O", 0.9082, 0.7538, 0.1571], ["O", 0.8224, 0.8769, 0.409], ["O", 0.7581, 0.3944, 0.1565], ["Y", 0.8623, 0.9137, 0.7812], ["Y", 0.3174, 0.6284, 0.8269], ["O", 0.0251, 0.0246, 0.0966], ["Y", 0.3165, 0.3596, 0.6507], ["O", 0.8828, 0.5779, 0.9193]]}, "run_times": ["r²SCAN and HSE06 on the channel's crystal in our DFT code (8 atoms): 26 s on 16 vCPUs (Intel Xeon).", "melt, quench and vibrations of the glass with PET-MAD, 6 runs (96 atoms): 1,679 to 1,989 s each on 4 vCPUs (AMD EPYC).", "r²SCAN relaxation of the glass in our DFT code, 6 runs (96 atoms): 78 to 909 s each on 16 vCPUs (AMD EPYC, Intel Xeon).", "levels of the glass in our DFT code, once with HSE06 and twice with dielectric-dependent PBE0, 6 runs (96 atoms): 176 to 402 s each on 16 vCPUs (AMD EPYC).", "melt and quench of the insulator on the channel with PET-MAD, 10 runs (212 atoms): 587 to 1,055 s each on 16 vCPUs (AMD EPYC, Intel Xeon).", "r²SCAN relaxation of the stack in our DFT code, 10 runs (212 atoms): 117 to 245 s each on 16 vCPUs (AMD EPYC, Intel Xeon)."]}